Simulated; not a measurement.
{"formula": "Cu2Fe3Nb(PO4)6", "space_group": "P1", "property": "relaxed structure and formation energy", "method": {"name": "r²SCAN+U (U = 2.5 eV on Fe)", "program": "dft", "known_error": "On oxides and halides with a U in our tests, it missed measured formation enthalpies by 0.03 eV per atom and volumes by 1% on average. Its competing phases and elements may have used any of our builds. Put on one zero, their energies agreed within 0.13 meV per atom in nine of ten, but about one magnetic run in fifty ended in another state."}, "notes": ["A learned potential took the relaxation's first steps, and DFT finished it. No distortion of lower symmetry was looked for, except any that an order of spins or orbitals brings, so the crystal may be unstable against one.", "The hull is built from a list of measured and predicted phases of these elements, in the same method. Most of those were relaxed by a learned potential and then loosely by DFT, which in a few left the potential's cell as it was.", "The energies of the metals with a U, and of O₂, F₂ and Cl₂, each have a shift that is fitted to measured formation enthalpies.", "A label such as Cu1 counts that element's sites, in the structure's order.", "r²SCAN binds monovalent Cu in oxides too weakly against divalent Cu and the metal, by about 0.1 eV for each Cu atom in our test against measurement. So it makes Cu₂O unstable against CuO and Cu, though the real one is stable.", "r²SCAN+U can choose the wrong magnetic order, or give one to a crystal that really has none."], "caution": "Some of these results are doubtful; see the notes after them.", "values": {"formation_energy_eV_per_atom": -2.187, "energy_above_hull_meV_per_atom": 42, "band_gap_eV": 0.71, "gap_is_direct": false, "least_direct_gap_eV": 1.08, "density_g_per_cm3": 3.62, "volume_Å3_per_atom": 12.2, "magnetic_order": "ferrimagnetic", "kind_of_order_is_decided_in_this_method": true, "net_moment_μB_per_formula_unit": 5.0, "dimensions_of_bonding": 3, "is_polar": true, "nearest_neighbours_Å": {"P–O": 1.5, "Fe–O": 1.91, "Nb–O": 1.91, "Cu–O": 1.99}, "neighbours": {"Cu1": "6 O (5 at 1.99 to 2.27 and 1 at 2.58 Å)", "Cu2": "6 O (4 at 2.01 to 2.08 and 2 at 2.36 to 2.38 Å)", "Fe1, Fe2 and Fe3": "6 O at 1.91 to 2.19 Å [FeO₆ octahedron, uneven bonds, angles 72 to 105°]", "Nb": "6 O at 1.91 to 2.09 Å [NbO₆ octahedron, angles 74 to 99°]", "P1, P2, P3, P4, P5 and P6": "4 O at 1.50 to 1.61 Å", "O1, O5 and O9": "1 P at 1.57 to 1.58 Å and 1 Nb at 1.91 to 1.92 Å (P–O–Nb 152 to 161°)", "O2 and O6": "1 P at 1.59 to 1.61 Å, 1 Nb at 2.06 to 2.09 Å and 1 Cu at 2.03 to 2.15 Å", "O3, O7, O18 and O23": "1 P at 1.52 to 1.54 Å, 1 Fe at 2.01 to 2.19 Å and 1 Cu at 2.06 to 2.27 Å", "O4, O8, O12, O13, O16, O17, O20, O21 and O24": "1 P at 1.50 to 1.51 Å and 1 Fe at 1.91 to 1.96 Å (P–O–Fe 144 to 160°)", "O10, O15 and O19": "1 P at 1.55 Å, 1 Cu at 1.99 to 2.01 Å and 1 Fe at 2.06 to 2.09 Å", "O11 and O14": "1 P at 1.52 Å, 1 Fe at 1.98 to 2.00 Å (P–O–Fe 128 to 131°) and 1 Cu at 2.36 to 2.38 Å", "O22": "1 P at 1.57 Å, 1 Nb at 1.96 Å (P–O–Nb 137°) and 1 Cu at 2.58 Å"}, "shortest_distances_of_other_pairs_Å": {"Cu–Fe": 2.93, "Cu–Nb": 3.04}, "lowest_mixture_of_other_formulas": [{"formula": "Cu3Fe4(PO4)6", "space_group": "P-1", "share_of_atoms": 0.685, "formation_energy_eV_per_atom": -2.043, "structure_is_from": "OQMD"}, {"formula": "FeNb3(PO4)6", "space_group": "R3", "share_of_atoms": 0.315, "formation_energy_eV_per_atom": -2.632, "structure_is_from": "the Materials Project"}], "energy_above_that_mixture_meV_per_atom": 42}, "structure": {"cell": {"a": 8.337, "b": 8.358, "c": 8.605, "alpha": 117.89, "beta": 92.36, "gamma": 118.27}, "sites": [["Cu", "1a", 0, 0, 0], ["Cu", "1a", 0.491, 0.9819, 0.4861], ["Fe", "1a", 0.3526, 0.272, 0.6379], ["Fe", "1a", 0.6338, 0.6924, 0.3368], ["Fe", "1a", 0.85, 0.2753, 0.1381], ["Nb", "1a", 0.1342, 0.6944, 0.8394], ["P", "1a", 0.0377, 0.7768, 0.2403], ["P", "1a", 0.2522, 0.5033, 0.4503], ["P", "1a", 0.4405, 0.2014, 0.9569], ["P", "1a", 0.5585, 0.7706, 0.0228], ["P", "1a", 0.7302, 0.4488, 0.5116], ["P", "1a", 0.947, 0.1777, 0.7348], ["O", "1a", 0.0073, 0.4159, 0.806], ["O", "1a", 0.0582, 0.8174, 0.0766], ["O", "1a", 0.0945, 0.326, 0.2604], ["O", "1a", 0.1035, 0.1538, 0.6692], ["O", "1a", 0.1788, 0.616, 0.6047], ["O", "1a", 0.2323, 0.0104, 0.9278], ["O", "1a", 0.234, 0.9452, 0.4008], ["O", "1a", 0.3234, 0.4002, 0.5121], ["O", "1a", 0.3867, 0.7818, 0.9569], ["O", "1a", 0.4117, 0.692, 0.4416], ["O", "1a", 0.4319, 0.1615, 0.7642], ["O", "1a", 0.4608, 0.408, 0.104], ["O", "1a", 0.5241, 0.5574, 0.873], ["O", "1a", 0.5539, 0.8062, 0.2122], ["O", "1a", 0.5709, 0.2729, 0.5341], ["O", "1a", 0.5936, 0.174, 0.0173], ["O", "1a", 0.6698, 0.5704, 0.4666], ["O", "1a", 0.7515, 0.0237, 0.5767], ["O", "1a", 0.7544, 0.9562, 0.0458], ["O", "1a", 0.8079, 0.3406, 0.3732], ["O", "1a", 0.8793, 0.8047, 0.2975], ["O", "1a", 0.8893, 0.6255, 0.7103], ["O", "1a", 0.9346, 0.15, 0.8994], ["O", "1a", 0.9908, 0.5504, 0.1637]], "relaxed_in": "r²SCAN+U (U = 2.5 eV on Fe)", "before_relaxation": {"source": "a calculated one from the Materials Project", "space_group": "R3", "cell": {"a": 8.677, "c": 21.16}, "sites": [["Cu", "3a", 0, 0, 0], ["Cu", "3a", 0, 0, 0.4944], ["Fe", "3a", 0, 0, 0.1394], ["Fe", "3a", 0, 0, 0.3499], ["Fe", "3a", 0, 0, 0.6387], ["Nb", "3a", 0, 0, 0.8521], ["P", "9b", 0.0071, 0.2933, 0.244], ["P", "9b", 0.0364, 0.6671, 0.4087], ["O", "9b", 0.0011, 0.8053, 0.6837], ["O", "9b", 0.002, 0.1954, 0.1836], ["O", "9b", 0.0015, 0.811, 0.8022], ["O", "9b", 0.0185, 0.1873, 0.9142], ["O", "9b", 0.0228, 0.837, 0.417], ["O", "9b", 0.139, 0.4713, 0.9709], ["O", "9b", 0.169, 0.6861, 0.7394], ["O", "9b", 0.1711, 0.4831, 0.2387]]}}, "notes_on_the_results": {"notes": ["The crystal's relaxation began in space group R3 with 36 atoms in the primitive cell, and didn't keep that symmetry.", "Through its 6 O, Cu1 shares faces with 1 Fe and 1 Nb, and corners with 6 P. Through its 6 O, Cu2 shares faces with 2 Fe, and corners with 6 P. Through its 6 O, each Fe shares a face with 1 Cu, and corners with 6 P. Through its 6 O, Nb shares a face with 1 Cu, and corners with 6 P. Through its 4 O, each P shares corners with 2 Cu, 3 Fe and 1 Nb.", "The formation energy is relative to fcc Cu, Fe's fitted energy, bcc Nb, black P (measured enthalpies usually start from red P or else from white P, which lies higher) and O₂'s fitted energy.", "No other structure of this formula was found to lie lower.", "The starting structure's symmetry leaves electrons in a partly filled degenerate level, so strains that split it were tried too, and led to this state.", "Occupations of the d shells' natural orbitals, out of 1 for each spin, with U = 2.5 eV on Fe: Fe3, majority 1.00, 0.99 × 4 and minority 0.22, 0.21, 0.11, 0.10, 0.08; Fe2, majority 1.00, 0.99 × 4 and minority 0.22, 0.20, 0.11, 0.10, 0.08; Fe1, majority 1.00, 0.99 × 4 and minority 0.22, 0.20, 0.11, 0.10, 0.07.", "The band gap runs from the top of the valence bands at the zone-boundary point k = (0, 0.5, 0) in the majority spin to the bottom of the conduction bands at the zone-boundary point k = (0.5, −0.5, 0) in the other. The least direct gap within one spin lies at the zone-boundary point k = (0.5, 0, 0). Here k is in the reciprocal axes of the conventional cell.", "The crystal has moments on Cu, which has no U, and in our tests on such compounds the gap in r²SCAN+U was typically a third of HSE06's."]}, "run_times": {"relaxation_and_ground_state": ["The learned potential PET-OMat, first guess at the structure, which DFT may not use (36 atoms): 11 s on 4 vCPUs (AMD EPYC).", "r²SCAN+U single point, 33 runs: from 38 s (36 atoms, 50 k-points, light settings) to 4.2 min (36 atoms, 3×3×3 k-mesh, spin-polarised) on 16 vCPUs, summing to 38 min.", "r²SCAN+U search for the lowest filling of the orbitals (36 atoms, 9 k-points, spin-polarised, light settings): 3.2 min on 4 vCPUs (AMD EPYC).", "r²SCAN+U relaxation (36 atoms, 98 k-points, spin-polarised, 9 steps): 9.3 min on 16 vCPUs (AMD EPYC).", "r²SCAN+U single point, 44 runs (spin-polarised): from 21 s (36 atoms, 3×3×3 k-mesh, light settings) to 3.8 min (72 atoms, 64 k-points) on 16 vCPUs, summing to 56 min.", "r²SCAN+U relaxation, 7 runs (spin-polarised): from 4.0 min (36 atoms, 108 k-points, 11 steps) to 8.2 min (72 atoms, 60 k-points, 10 steps) on 16 vCPUs, summing to 42 min.", "r²SCAN+U single point with band energies, 2 runs (36 atoms, 5×5×5 k-mesh, spin-polarised): 2.6 min (bands at 88 k-points) and 4.4 min (bands at 199 k-points) on 16 vCPUs (AMD EPYC).", "Together these used 41 vCPU-hours."]}}